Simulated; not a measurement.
{"formula": "C12H12N2O5", "space_group": "P-1", "property": "effective masses", "method": {"name": "r²SCAN+rVV10 without spin–orbit coupling or phonons, as the bare bands' conductivity masses, averaged over each edge's carriers at 300 K", "program": "The DFT code and BoltzTraP2 26.3.1"}, "notes": ["A carrier's mass is the harmonic mean over directions.", "The distance to the next band is the least at one k-point, among the states within 0.1 eV of the edge.", "A density-of-states mass gives the effective density of states at 300 K, and can lie under the conductivity mass where a band isn't parabolic.", "Coordinates of k are in the reciprocal axes of the conventional cell.", "The remaining notes are on the crystal's structure and ground state.", "In a crystal of molecules, the gap in r²SCAN+rVV10 was typically 35 to 45% narrower than by G₀W₀ in our tests."], "values": {"electron_mass_mₑ": 7.6, "electron_masses_by_direction_mₑ": {"along a": 3.2, "at 10° from [01−1]": 21, "at 17° from [1−1−1]": 35}, "electron_density_of_states_mass_mₑ": 5.7, "effective_density_of_conduction_states_at_300_K_per_cm3": 3.4e+20, "conduction_bottom_at": "zone-boundary point k = (0.5, 0, 0.5)", "distance_to_the_next_conduction_band_eV": 0.04, "hole_mass_mₑ": 11, "hole_masses_by_direction_mₑ": {"at 21° from the normal to the bc plane": 5.5, "at 20° from b": 15, "at 6° from the normal to the ab plane": 49}, "hole_density_of_states_mass_mₑ": 9.3, "effective_density_of_valence_states_at_300_K_per_cm3": 7.1e+20, "valence_top_at": "near k = (−0.05, 0.3, 0.17)", "distance_to_the_next_valence_band_eV": 0.0}, "structure": {"cell": {"a": 5.156, "b": 8.616, "c": 12.755, "alpha": 79.66, "beta": 80.38, "gamma": 85.48}, "sites": [["C", "2i", 0.034, 0.1355, 0.2806], ["C", "2i", 0.035, 0.792, 0.6184], ["C", "2i", 0.0671, 0.6846, 0.4241], ["C", "2i", 0.0734, 0.6335, 0.3269], ["C", "2i", 0.0755, 0.8889, 0.8959], ["C", "2i", 0.1229, 0.3105, 0.7351], ["C", "2i", 0.1332, 0.207, 0.5423], ["C", "2i", 0.3244, 0.8418, 0.947], ["C", "2i", 0.3223, 0.2024, 0.703], ["C", "2i", 0.3269, 0.1503, 0.6068], ["C", "2i", 0.3442, 0.7117, 0.7949], ["C", "2i", 0.4309, 0.6919, 0.9034], ["H", "2i", 0.036, 0.0161, 0.8771], ["H", "2i", 0.0334, 0.6634, 0.6403], ["H", "2i", 0.0989, 0.1641, 0.0539], ["H", "2i", 0.2197, 0.6413, 0.4722], ["H", "2i", 0.2298, 0.5521, 0.2986], ["H", "2i", 0.2341, 0.8212, 0.5784], ["H", "2i", 0.2841, 0.8235, 0.0347], ["H", "2i", 0.335, 0.5877, 0.9522], ["H", "2i", 0.3578, 0.3325, 0.1024], ["H", "2i", 0.4655, 0.9342, 0.9194], ["H", "2i", 0.472, 0.1597, 0.7525], ["H", "2i", 0.4801, 0.0649, 0.5818], ["O", "2i", 0.046, 0.5319, 0.1394], ["O", "2i", 0.1545, 0.1491, 0.4497], ["O", "2i", 0.2261, 0.0463, 0.2649], ["O", "2i", 0.2906, 0.3095, 0.8914], ["O", "2i", 0.4302, 0.6426, 0.7203], ["N", "2i", 0.1222, 0.3661, 0.8353], ["N", "2i", 0.1321, 0.824, 0.7951]], "relaxed_in": "r²SCAN+rVV10", "starting_structure": "a measured one from the Crystallography Open Database"}, "ground_state": {"method": "r²SCAN+rVV10", "program": "dft", "energy_above_hull_meV_per_atom": 316, "magnetic_order": "none"}, "notes_on_the_results": {"notes": ["The remaining notes are on the crystal's structure and ground state.", "Its volume ends 6% smaller than in the measured structure from which it began. The calculation leaves out thermal and zero-point expansion."], "on_the_method": {"known_error": "We have no test on crystals of molecules or on bands as narrow as its electrons' and holes', whose masses depend strongly on the functional, and whose real carriers often hop as small polarons."}}, "run_times": {"this_property": ["r²SCAN+rVV10 single point with band energies, 5 runs (62 atoms, 20 k-points): from 14 s (bands at 7 k-points) to 76 s (bands at 320 k-points) on 16 vCPUs (Intel Xeon), summing to 4.0 min.", "BoltzTraP2, band interpolation and Boltzmann transport (62 atoms, 7 bands, 327 irreducible k-points): 4 s on 4 vCPUs (AMD EPYC).", "Together these used 63 vCPU-minutes."]}}